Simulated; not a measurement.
{"conductor": "TiSi (FeB type)", "space_group": "Pnma (62)", "shape": "a free-standing (010) film", "atoms_in_the_bare_cut's_repeat": "Ti10Si10", "nominal_thickness_nm_at_r²SCAN's_lattice": 0.91, "series": ["The (010) films of TiSi (FeB type)"], "about": "The ballistic conductance counts the channels that are open along the current, with the atoms at rest. It's the most that this perfect periodic structure could pass, with ideal contacts, and isn't a resistivity: a real line conducts far less once it's longer than a mean free path, and roughness can scatter its surface's states most.", "method": "Plane-wave PAW DFT in VASP, in r²SCAN, PBEsol and RPBE, at 450 eV, with the datasets Si and Ti_pv, about 15 Å of vacuum and no dipole correction. The structure is r²SCAN's, and in PBEsol and RPBE it's scaled evenly to that method's own bulk volume, without being relaxed again. The self-consistent run, which gives the work function, has a Gaussian smearing of 0.06 eV, and k-points that span 60 Å or more. In its fixed potential we took the bands and their slopes at 503 k-points in r²SCAN, on a mesh that is 3 times as fine near the Fermi level. Our own script then continued each level linearly across its cell of that mesh, found the chemical potential at 300 K, and averaged the number of open channels over the electrons' energies. The bulk's values are calculated likewise, along the same direction. The nominal thickness is that of a layer that holds the conductor's atoms at the bulk's mean volume for an atom. The excess energy is at 0 K, over as much of the bulk crystal as its atoms make. 1 fΩ m² is 10⁻¹⁵ Ω m², and one quantum is 77.5 µS.", "structure_found_by": "It's a flat cut through the crystal. It keeps r²SCAN's bulk lattice along its plane, in the shortest repeat. PBEsol relaxed all its atoms, both as cut and from a shaken start with no symmetry. The shaken one ended no lower, to within 7 meV, so r²SCAN then relaxed the other. Longer repeats and other packings weren't searched, so it needn't be the lowest form, and a real film might reconstruct or break up. r²SCAN's relaxation has 0.1 eV of smearing, and k-points that span 40 Å or more. With those it also tried a start with parallel moments and one with mixed signs. No moment of 0.1 μB stayed that lowers the cell by 3 meV, so the final runs start with no spin.", "tests": "Our sums gave free electrons' exact conductance within 1% in one, two and three dimensions, but they can miscount at a node or a small gap, usually upwards, unless the mesh there is very fine. Several metals' bulk conductances are within about 1% of those that a second code, our DFT code, gave by another method, and CoSi's and CuAl2's within 3%. A finer mesh moved most tested bulks' by at most about 1%. In seven films, of Cu, Ru, Mo, NiAl, MoP, CoSi and NbAs, a cutoff of 600 eV, 5 Å more vacuum, denser k-points or a finer mesh for the bands moved r²SCAN's conductance by at most 1.1%, its excess energy by 0.4% and its work function by 0.03 eV (0.7%). ", "lab_check": "The conductance hasn't been checked against measurements. The work functions missed our check, on 24 clean faces of ten elements, in films of 1.5 nm or more, against Derry, Kern and Worth's recommended values (as arXiv:1902.07811 quotes them). On average r²SCAN's were 0.28 eV (5.9%) off, PBEsol's 0.20 eV (4.2%) and RPBE's 0.41 eV (8.7%), mostly too low, where our mark was 5%. Their changes between faces were 38 to 43% off, against a mark of 35%, though about 89% had the right sign.", "doubts": ["Some of these results are doubtful; see the notes after them."], "results": {"r²SCAN": {"ballistic_conductance_along": {"[001]": {"in_quanta_of_2e2_over_h_per_nm_of_width": 1.64, "per_area_of_the_cross_section_per_fOhm_m2": 0.14, "the_bulk's_per_fOhm_m2": 0.232, "over_the_bulk's": 0.602, "quanta_with_the_chemical_potential_shifted_by_eV": {"-0.2": 3.27, "-0.1": 2.83, "+0.1": 3.92, "+0.2": 6.04}, "conductivity_over_the_bulk's_if_all_states_had_one_lifetime": 0.298}, "[100]": {"in_quanta_of_2e2_over_h_per_nm_of_width": 1.39, "per_area_of_the_cross_section_per_fOhm_m2": 0.119, "the_bulk's_per_fOhm_m2": 0.239, "over_the_bulk's": 0.498, "quanta_with_the_chemical_potential_shifted_by_eV": {"-0.2": 3.41, "-0.1": 2.83, "+0.1": 3.01, "+0.2": 4.38}, "conductivity_over_the_bulk's_if_all_states_had_one_lifetime": 0.232}}, "density_of_states_at_the_chemical_potential_per_eV_and_atom_of_the_conductor": 0.268, "the_bulk's_density_of_states": 0.239, "work_function_eV": 3.93, "excess_energy_eV_per_atom": 0.406, "excess_energy_per_nominal_surface_J_m2": 2.0}, "PBEsol": {"lengths_scaled_by": 0.9945, "ballistic_conductance_along": {"[001]": {"in_quanta_of_2e2_over_h_per_nm_of_width": 1.96, "per_area_of_the_cross_section_per_fOhm_m2": 0.168, "the_bulk's_per_fOhm_m2": 0.245, "over_the_bulk's": 0.685, "quanta_with_the_chemical_potential_shifted_by_eV": {"-0.2": 3.37, "-0.1": 2.99, "+0.1": 4.8, "+0.2": 6.36}, "conductivity_over_the_bulk's_if_all_states_had_one_lifetime": 0.354}, "[100]": {"in_quanta_of_2e2_over_h_per_nm_of_width": 1.62, "per_area_of_the_cross_section_per_fOhm_m2": 0.139, "the_bulk's_per_fOhm_m2": 0.254, "over_the_bulk's": 0.548, "quanta_with_the_chemical_potential_shifted_by_eV": {"-0.2": 3.4, "-0.1": 2.83, "+0.1": 3.39, "+0.2": 4.56}, "conductivity_over_the_bulk's_if_all_states_had_one_lifetime": 0.255}}, "density_of_states_at_the_chemical_potential_per_eV_and_atom_of_the_conductor": 0.32, "the_bulk's_density_of_states": 0.261, "work_function_eV": 3.98, "excess_energy_eV_per_atom": 0.437, "excess_energy_per_nominal_surface_J_m2": 2.18}, "RPBE": {"lengths_scaled_by": 1.0103, "ballistic_conductance_along": {"[001]": {"in_quanta_of_2e2_over_h_per_nm_of_width": 1.78, "per_area_of_the_cross_section_per_fOhm_m2": 0.15, "the_bulk's_per_fOhm_m2": 0.235, "over_the_bulk's": 0.64, "quanta_with_the_chemical_potential_shifted_by_eV": {"-0.2": 3.32, "-0.1": 2.96, "+0.1": 4.41, "+0.2": 5.91}, "conductivity_over_the_bulk's_if_all_states_had_one_lifetime": 0.323}, "[100]": {"in_quanta_of_2e2_over_h_per_nm_of_width": 1.48, "per_area_of_the_cross_section_per_fOhm_m2": 0.125, "the_bulk's_per_fOhm_m2": 0.243, "over_the_bulk's": 0.515, "quanta_with_the_chemical_potential_shifted_by_eV": {"-0.2": 3.47, "-0.1": 2.96, "+0.1": 3.29, "+0.2": 4.46}, "conductivity_over_the_bulk's_if_all_states_had_one_lifetime": 0.236}}, "density_of_states_at_the_chemical_potential_per_eV_and_atom_of_the_conductor": 0.325, "the_bulk's_density_of_states": 0.273, "work_function_eV": 3.79, "excess_energy_eV_per_atom": 0.357, "excess_energy_per_nominal_surface_J_m2": 1.73}}, "agreement_on_the_conductance_per_area": {"[001]": {"range_across_methods_as_percent_of_their_mean": 19, "it_is": "below the bulk's in every method"}, "[100]": {"range_across_methods_as_percent_of_their_mean": 16, "it_is": "below the bulk's in every method"}}, "inside_the_film": {"about": "In r²SCAN. The shares of the conductance along [001] weigh each state by its projections on the atoms' spheres, which favour d orbitals.", "layers": 5, "spacings_of_the_top_layers_in_the_bulk_and_here_A": [[1.817, 1.766], [1.817, 1.832], [1.817, 1.832]], "percent_of_the_conductance_by_layer_from_the_top": [["Ti2Si2", 31.0], ["Ti2Si2", 12.3], ["Ti2Si2", 13.6], ["Ti2Si2", 12.3], ["Ti2Si2", 31.0]]}, "structure_in_r²SCAN": {"repeat_A": [[4.9922, 0.0, 0.0], [0.0, 6.5106, 0.0]], "currents'_directions": {"[001]": [1.0, 0.0, 0.0], "[100]": [0.0, 1.0, 0.0]}, "atoms_A": [["Si", 3.045, 6.769, 7.414], ["Si", 4.443, 10.024, 7.414], ["Ti", 5.557, 7.648, 7.691], ["Ti", 1.931, 4.392, 7.691], ["Si", 6.789, 6.24, 9.355], ["Si", 5.692, 9.495, 9.355], ["Ti", 4.381, 5.368, 9.281], ["Ti", 3.107, 8.623, 9.281], ["Si", 3.245, 6.813, 11.15], ["Si", 4.244, 10.068, 11.15], ["Ti", 5.651, 7.677, 11.15], ["Ti", 1.838, 4.422, 11.15], ["Si", 6.789, 6.24, 12.945], ["Si", 5.692, 9.495, 12.945], ["Ti", 4.381, 5.368, 13.019], ["Ti", 3.107, 8.623, 13.019], ["Si", 3.045, 6.769, 14.886], ["Si", 4.443, 10.024, 14.886], ["Ti", 5.557, 7.648, 14.609], ["Ti", 1.931, 4.392, 14.609]]}, "notes_on_the_results": {"doubts": ["In r²SCAN, PBEsol and RPBE the conductance changes by over half within 0.1 eV of the chemical potential, so a small error in the levels would move it much."]}, "run_times": ["r²SCAN relaxation of a bulk crystal, in VASP, 2 runs (8 atoms): 117 to 236 s each on 16 vCPUs (AMD EPYC).", "r²SCAN bands of a bulk crystal, in VASP (8 atoms): 3,842 s on 32 vCPUs (AMD EPYC).", "PBEsol relaxation of a bulk crystal, in VASP, 2 runs (8 atoms): 34 to 178 s each on 16 vCPUs (Intel Xeon).", "PBEsol bands of a bulk crystal, in VASP (8 atoms): 1,099 s on 32 vCPUs (AMD EPYC).", "RPBE relaxation of a bulk crystal, in VASP, 2 runs (8 atoms): 49 to 155 s each on 16 vCPUs (AMD EPYC, Intel Xeon).", "RPBE bands of a bulk crystal, in VASP (8 atoms): 1,544 s on 32 vCPUs (AMD EPYC).", "PBEsol relaxation of a film, in VASP, 2 runs (20 atoms): 268 to 657 s each on 32 vCPUs (AMD EPYC, Intel Xeon).", "r²SCAN relaxation of a film, in VASP (20 atoms): 840 s on 32 vCPUs (Intel Xeon).", "r²SCAN single point of a film, in VASP, 2 runs (20 atoms): 837 to 1,727 s each on 32 vCPUs (AMD EPYC, Intel Xeon).", "r²SCAN bands of a film, in VASP (20 atoms): 5,598 s on 32 vCPUs (AMD EPYC).", "r²SCAN single point of a bulk crystal, in VASP (8 atoms): 557 s on 16 vCPUs (AMD EPYC).", "PBEsol bands of a film, in VASP (20 atoms): 4,796 s on 32 vCPUs (AMD EPYC).", "PBEsol single point of a bulk crystal, in VASP (8 atoms): 187 s on 16 vCPUs (AMD EPYC).", "RPBE bands of a film, in VASP (20 atoms): 3,552 s on 32 vCPUs (AMD EPYC).", "RPBE single point of a bulk crystal, in VASP (8 atoms): 165 s on 16 vCPUs (AMD EPYC)."]}